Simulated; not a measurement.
{"series": "The Cd–Sc system: Hall coefficients", "what_changes": "the structure, and the share of Sc where the formulas differ", "about": "These values are gathered from the members' own records, and the series may have further members that aren't given here. A pair of members is compared in the methods that have both. The methods disagree on it if two put it in opposite orders, each by more than any stated margin, and it's otherwise too close to tell if one is within that margin. Signs are counted likewise. A percentage is null where the mean size is within the margin. Agreement between methods doesn't show that they're right.", "quantities": [{"quantity": "the mean weak-field Hall coefficient at 295 K, for equal mean free paths, in 1e-10 m³/C", "methods_and_checks": ["Plane-wave PAW DFT, on perfect crystals at zero pressure, some of which may really be disordered, or stable only at another pressure or temperature. The main method is r²SCAN. Every method takes the main one's 0 K lattice. The transport is semiclassical, and the scattering isn't calculated: all states are assumed to have equal paths. The mean is a third of the Hall tensor's trace, and is negative for electrons. Our Hall coefficients missed their lab check, which was fixed beforehand for equal paths. In 15 nonmagnetic compounds at room temperature, two of them silicides and none an aluminide, the main method's differed from the measured ones by a median 59%, with one sign wrong, and 5 of 14 elements' signs were wrong too. For equal times the compounds' differed by 57%, with no sign wrong. With the phonons' own scattering they differed by 39%, with no sign wrong, in the 14 that gave a value. Most of the measurements are of films or were read off figures, and three doubtful ones were left out. Other studies of three of our worst misses, which we looked for only afterwards, differ from those used by up to tenfold and lie nearer to ours, so these figures may overstate our errors up to twofold."], "members": [{"member": "ScCd7 (Cmcm)", "note": "In HSE06 the program warned of a possible lower state, with a gap or unpaired spins, though true metals can get that warning too. None was searched for. The mean Hall coefficient's sign depends on the scattering: r²SCAN's for equal paths is the opposite of that for equal times, and so may be wrong. In r²SCAN its bands' parts of the mean Hall coefficient for equal paths nearly cancel, so unequal scattering could change even its sign.", "r²SCAN": 0.616, "PBEsol": 0.454, "LAK": 0.526, "HSE06": 0.603, "r²SCAN with spin–orbit coupling": 0.451}, {"member": "ScCd3 (P6_3/mmc)", "note": "In HSE06 the program warned of a possible lower state, with a gap or unpaired spins, though true metals can get that warning too. None was searched for. The mean Hall coefficient's sign depends on the scattering: r²SCAN's for equal paths is the opposite of that for equal times, and so may be wrong.", "r²SCAN": 1.25, "PBEsol": 1.26, "LAK": 1.32, "HSE06": 1.11, "r²SCAN with spin–orbit coupling": 1.16}, {"member": "ScCd (Pm-3m)", "r²SCAN": 1.4, "PBEsol": 1.36, "LAK": 1.45, "HSE06": 1.46, "r²SCAN with spin–orbit coupling": 1.35}], "agreement": {"margin": 0.05, "all methods": {"on_each_member's_sign": {"agree": 3, "disagree": 0}, "on_each_pair's_order": {"agree": 3, "disagree": 0}}, "PBEsol against r²SCAN": {"on_each_member's_sign": {"agree": 3, "disagree": 0}, "on_each_pair's_order": {"agree": 3, "disagree": 0}, "mean_difference": -0.064, "mean_absolute_difference_as_percent_of_the_mean_size": 6.5, "mean_absolute_difference_in_changes_between_members_as_percent_of_their_mean_size": 21.9}, "LAK against r²SCAN": {"on_each_member's_sign": {"agree": 3, "disagree": 0}, "on_each_pair's_order": {"agree": 3, "disagree": 0}, "mean_difference": 0.01, "mean_absolute_difference_as_percent_of_the_mean_size": 6.4, "mean_absolute_difference_in_changes_between_members_as_percent_of_their_mean_size": 20.4}, "HSE06 against r²SCAN": {"on_each_member's_sign": {"agree": 3, "disagree": 0}, "on_each_pair's_order": {"agree": 3, "disagree": 0}, "mean_difference": -0.031, "mean_absolute_difference_as_percent_of_the_mean_size": 6.5, "mean_absolute_difference_in_changes_between_members_as_percent_of_their_mean_size": 25.5}, "r²SCAN with spin–orbit coupling against r²SCAN": {"on_each_member's_sign": {"agree": 3, "disagree": 0}, "on_each_pair's_order": {"agree": 3, "disagree": 0}, "mean_difference": -0.102, "mean_absolute_difference_as_percent_of_the_mean_size": 9.3, "mean_absolute_difference_in_changes_between_members_as_percent_of_their_mean_size": 14.7}}}, {"quantity": "the mean weak-field Hall coefficient at 295 K, for equal relaxation times, in 1e-10 m³/C", "methods_and_checks": ["Plane-wave PAW DFT, on perfect crystals at zero pressure, some of which may really be disordered, or stable only at another pressure or temperature. The main method is r²SCAN. Every method takes the main one's 0 K lattice. The transport is semiclassical, and the scattering isn't calculated: all states are assumed to have equal times. The mean is a third of the Hall tensor's trace, and is negative for electrons. Our Hall coefficients missed their lab check, which was fixed beforehand for equal paths. In 15 nonmagnetic compounds at room temperature, two of them silicides and none an aluminide, the main method's differed from the measured ones by a median 59%, with one sign wrong, and 5 of 14 elements' signs were wrong too. For equal times the compounds' differed by 57%, with no sign wrong. With the phonons' own scattering they differed by 39%, with no sign wrong, in the 14 that gave a value. Most of the measurements are of films or were read off figures, and three doubtful ones were left out. Other studies of three of our worst misses, which we looked for only afterwards, differ from those used by up to tenfold and lie nearer to ours, so these figures may overstate our errors up to twofold."], "members": [{"member": "ScCd7 (Cmcm)", "note": "In HSE06 the program warned of a possible lower state, with a gap or unpaired spins, though true metals can get that warning too. None was searched for. The mean Hall coefficient's sign depends on the scattering: r²SCAN's for equal paths is the opposite of that for equal times, and so may be wrong. In r²SCAN its bands' parts of the mean Hall coefficient for equal paths nearly cancel, so unequal scattering could change even its sign.", "r²SCAN": -3.02, "PBEsol": -3.22, "LAK": -2.95, "HSE06": -2.72, "r²SCAN with spin–orbit coupling": -3.18}, {"member": "ScCd3 (P6_3/mmc)", "note": "In HSE06 the program warned of a possible lower state, with a gap or unpaired spins, though true metals can get that warning too. None was searched for. The mean Hall coefficient's sign depends on the scattering: r²SCAN's for equal paths is the opposite of that for equal times, and so may be wrong.", "r²SCAN": -0.328, "PBEsol": -0.193, "LAK": -0.3, "HSE06": -0.538, "r²SCAN with spin–orbit coupling": -0.434}, {"member": "ScCd (Pm-3m)", "r²SCAN": 1.37, "PBEsol": 1.5, "LAK": 1.52, "HSE06": 1.13, "r²SCAN with spin–orbit coupling": 1.35}], "agreement": {"margin": 0.05, "all methods": {"on_each_member's_sign": {"agree": 3, "disagree": 0}, "on_each_pair's_order": {"agree": 3, "disagree": 0}}, "PBEsol against r²SCAN": {"on_each_member's_sign": {"agree": 3, "disagree": 0}, "on_each_pair's_order": {"agree": 3, "disagree": 0}, "mean_difference": 0.0217, "mean_absolute_difference_as_percent_of_the_mean_size": 9.9, "mean_absolute_difference_in_changes_between_members_as_percent_of_their_mean_size": 7.6}, "LAK against r²SCAN": {"on_each_member's_sign": {"agree": 3, "disagree": 0}, "on_each_pair's_order": {"agree": 3, "disagree": 0}, "mean_difference": 0.0827, "mean_absolute_difference_as_percent_of_the_mean_size": 5.3, "mean_absolute_difference_in_changes_between_members_as_percent_of_their_mean_size": 2.8}, "HSE06 against r²SCAN": {"on_each_member's_sign": {"agree": 3, "disagree": 0}, "on_each_pair's_order": {"agree": 3, "disagree": 0}, "mean_difference": -0.05, "mean_absolute_difference_as_percent_of_the_mean_size": 15.9, "mean_absolute_difference_in_changes_between_members_as_percent_of_their_mean_size": 12.3}, "r²SCAN with spin–orbit coupling against r²SCAN": {"on_each_member's_sign": {"agree": 3, "disagree": 0}, "on_each_pair's_order": {"agree": 3, "disagree": 0}, "mean_difference": -0.0953, "mean_absolute_difference_as_percent_of_the_mean_size": 6.1, "mean_absolute_difference_in_changes_between_members_as_percent_of_their_mean_size": 3.2}}}, {"quantity": "the transverse magnetoresistance at 295 K, in 10 T and for a path of 10 nm, in %", "methods_and_checks": ["Plane-wave PAW DFT, on perfect crystals at zero pressure, some of which may really be disordered, or stable only at another pressure or temperature. The main method is r²SCAN. Every method takes the main one's 0 K lattice. The transport is semiclassical, and the scattering isn't calculated: all states are assumed to have equal paths. It's a mean over three axes at right angles, and has no lab check."], "members": [{"member": "ScCd7 (Cmcm)", "note": "In HSE06 the program warned of a possible lower state, with a gap or unpaired spins, though true metals can get that warning too. None was searched for.", "r²SCAN": 4.3, "PBEsol": 4.4, "LAK": 4.2, "HSE06": 4.2, "r²SCAN with spin–orbit coupling": 4.4}, {"member": "ScCd3 (P6_3/mmc)", "note": "In HSE06 the program warned of a possible lower state, with a gap or unpaired spins, though true metals can get that warning too. None was searched for.", "r²SCAN": 1.7, "PBEsol": 1.7, "LAK": 1.7, "HSE06": 1.6, "r²SCAN with spin–orbit coupling": 1.9}, {"member": "ScCd (Pm-3m)", "r²SCAN": 0.93, "PBEsol": 1.1, "LAK": 0.84, "HSE06": 0.83, "r²SCAN with spin–orbit coupling": 0.87}], "agreement": {"margin": 0.01, "all methods": {"on_each_member's_sign": {"agree": 3, "disagree": 0}, "on_each_pair's_order": {"agree": 3, "disagree": 0}}, "PBEsol against r²SCAN": {"on_each_member's_sign": {"agree": 3, "disagree": 0}, "on_each_pair's_order": {"agree": 3, "disagree": 0}, "mean_difference": 0.09, "mean_absolute_difference_as_percent_of_the_mean_size": 3.9, "mean_absolute_difference_in_changes_between_members_as_percent_of_their_mean_size": 5.0}, "LAK against r²SCAN": {"on_each_member's_sign": {"agree": 3, "disagree": 0}, "on_each_pair's_order": {"agree": 3, "disagree": 0}, "mean_difference": -0.0633, "mean_absolute_difference_as_percent_of_the_mean_size": 2.7, "mean_absolute_difference_in_changes_between_members_as_percent_of_their_mean_size": 3.0}, "HSE06 against r²SCAN": {"on_each_member's_sign": {"agree": 3, "disagree": 0}, "on_each_pair's_order": {"agree": 3, "disagree": 0}, "mean_difference": -0.1, "mean_absolute_difference_as_percent_of_the_mean_size": 4.3, "mean_absolute_difference_in_changes_between_members_as_percent_of_their_mean_size": 0.0}, "r²SCAN with spin–orbit coupling against r²SCAN": {"on_each_member's_sign": {"agree": 3, "disagree": 0}, "on_each_pair's_order": {"agree": 3, "disagree": 0}, "mean_difference": 0.08, "mean_absolute_difference_as_percent_of_the_mean_size": 5.2, "mean_absolute_difference_in_changes_between_members_as_percent_of_their_mean_size": 7.7}}}]}